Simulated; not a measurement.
{"formula": "KPrGeSe4", "space_group": "P2_1", "property": "spontaneous polarisation and its reversal", "method": {"name": "r²SCAN+rVV10, by the Berry phase along a path from a relaxed non-polar structure, at 0 K", "program": "Our DFT code, with our own scripts for that structure, the path, the branch and the barrier", "known_error": "In our tests on 22 ferroelectric phases, the polarisation at 0 K was typically 28% from the one measured at finite temperature and usually too high, by half or more in all five with barriers under 5 meV per atom. At worst it was 6.6 times the measured one in SrBi₂Ta₂O₉ and 3.5 times in Sn₂P₂S₆, or 1.9 and 2.3 times other published values, which we took up only after seeing those misses. No measurement tests the barrier or the field."}, "notes": ["The polarisation is the change from the reference, a non-polar structure halfway to the reversed crystal, on the one branch that the Berry phase follows over 6 points of a path from there to the crystal, which are interpolated and not relaxed. It is the charge that this route carries, and one that moves other atoms, or turns whole molecules, can give another size or the opposite sign.", "The reference was relaxed with its symmetry held, and is given with its own axes, origin and order of sites.", "The shifts of the crystal's sites run from the reference to the crystal, and are measured from the mean of the Se atoms.", "The reference is the top of the path. Another route could be easier.", "The ideal field comes from the path's steepest slope of the energy against the polarisation, with the whole crystal turning over at once. Real crystals switch at far lower fields, by moving the walls between domains, if they don't break down first.", "Of six far references that were found, DFT was given only the one that a learned potential, PET-OMat, chose after relaxing each itself. No value here is the potential's.", "References were sought only in the crystal's primitive cell. An antipolar order that needs a larger cell wasn't tried, and could lie far lower, even below the crystal.", "The tests that give the known error had no compound of Pr.", "The remaining notes are on the crystal's structure and ground state.", "Pr is calculated as trivalent, with its 4f electrons held in the core, so their moment and levels are left out. Its PAW file is pslibrary's, regenerated with an added f projector that was set by agreement with VASP.", "The gap in r²SCAN+rVV10 is usually too narrow, but the 4f levels that are left out, above all Pr's and Tb's, can really lie inside a wide gap, and make the real one narrower still."], "caution": "Some of these results are doubtful; see the notes after them.", "structure": {"cell": {"a": 6.867, "b": 7.035, "c": 8.882, "beta": 107.89}, "sites": [["K", "2a", 0.2437, 0, 0.4376], ["Pr", "2a", 0.2695, 0.9951, 0.9459], ["Ge", "2a", 0.2819, 0.5256, 0.1847], ["Se", "2a", 0.0793, 0.5792, 0.921], ["Se", "2a", 0.0833, 0.5301, 0.3539], ["Se", "2a", 0.4687, 0.2681, 0.765], ["Se", "2a", 0.4884, 0.252, 0.2207]], "relaxed_in": "r²SCAN+rVV10", "starting_structure": "a measured one from the Crystallography Open Database"}, "values": {"spontaneous_polarisation_μC_per_cm2": 9.3, "switching_barrier_upper_bound_meV_per_atom": 7.2, "polar_well_depth_upper_bound_meV_per_atom": 7.2, "ideal_switching_field_upper_bound_MV_per_cm": 6.6, "its_components_along_the_axes_μC_per_cm2": {"b": -9.3}, "quanta_between_branches_μC_per_cm2": {"b": 27.6}, "shifts_along_the_polarisation_Å": {"K": 0.23, "Pr": 0.26, "Ge": 0.05, "Se1": -0.33, "Se2": 0.02, "Se3": 0.17, "Se4": 0.14}, "reference_band_gap_eV": 1.73, "reference_energy_above_the_crystal_meV_per_atom": 7.2, "reference_structure": {"space_group": "P2_1/m", "cell": {"a": 6.858, "b": 6.945, "c": 8.916, "beta": 107.74}, "sites": [["K", "2e", 0.2449, 0.25, 0.4383], ["Pr", "2e", 0.2673, 0.25, 0.9442], ["Ge", "2e", 0.7178, 0.25, 0.8138], ["Se", "2e", 0.9153, 0.25, 0.0808], ["Se", "2e", 0.9156, 0.25, 0.6443], ["Se", "4f", 0.489, 0.5106, 0.7723]]}}, "ground_state": {"method": "r²SCAN+rVV10", "program": "our DFT code", "energy_above_hull_meV_per_atom": 0, "magnetic_order_without_4f_moments": "none"}, "notes_on_the_results": {"notes": ["The path has a gap at every point that was calculated.", "The search went on to far references, which take a large shear, or a shift of over 1.2 Å for some atom or 0.56 Å as a root mean square. Their paths' values are printed only for comparison, since a real crystal may well not switch by so long a route.", "A far one, in space group P2_12_12, lies 99.1 meV per atom above the crystal. Its unrelaxed path's barrier is 426 meV per atom, and it carries 45.9 μC/cm²."]}, "run_times": {"this_property": ["Our DFT code, r²SCAN+rVV10 relaxation, 2 runs (14 atoms, 24 k-points): 14 s (6 steps) and 33 s (14 steps) on 16 vCPUs (AMD EPYC).", "Our DFT code, r²SCAN+rVV10 single point, 2 runs (14 atoms, 96 k-points): 9 to 10 s each on 16 vCPUs (AMD EPYC).", "Our DFT code, r²SCAN+rVV10 single point with band energies, 3 runs (14 atoms, 24 k-points): from 9 s (bands at 21 k-points) to 16 s (bands at 57 k-points) on 16 vCPUs (AMD EPYC), summing to 41 s.", "Our DFT code, r²SCAN+rVV10 single point with band energies, 2 runs (14 atoms, 24 k-points): 19 s (bands at 11 k-points) and 20 s (bands at 4 k-points) on 4 vCPUs (AMD EPYC).", "Our DFT code, r²SCAN+rVV10 single point with Berry-phase polarisation, 24 runs (14 atoms, 100 k-points): 13 to 24 s each on 16 vCPUs (AMD EPYC), summing to 7.1 min.", "The learned potential PET-OMat, screening of polarisation-switching paths (14 atoms, 6 paths): 35 s on 4 vCPUs (AMD EPYC).", "Together these used 2.5 vCPU-hours."]}}